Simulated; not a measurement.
{"formula": "Eu(OH)3", "space_group": "P6_3/m", "property": "phonon spectrum", "method": {"name": "harmonic phonons by finite displacements in r²SCAN", "program": "The DFT code for the forces and phonopy 4.13 for the interpolation, with our own scripts for the force constants and sums", "known_error": "In our tests of r²SCAN on magnetic insulators, mostly with a U, the highest optical frequency at Γ, without any longitudinal shift, was typically 1% from the measured one and at worst 35% (17 crystals), and the entropy, which lacks the spins' part, up to 22% too low (4)."}, "notes": ["The force constants are from frozen waves at 8 distinct wavevectors, on a superlattice that is at least 7 Å across. One further wave was calculated apart, and the interpolation doesn't use it.", "Its magnetic state has less symmetry than its space group, as has any distortion that comes with it, which can split modes, and where it makes two kinds of one named point, the softer is listed.", "The LO–TO splitting is from Born charges and ε∞ found by perturbation theory with PBEsol+U, on the crystal as relaxed in PBEsol+U, with a U of 8.8 eV on Eu, so the longitudinal modes and the highest frequency are less sure than the rest.", "The optical frequencies at Γ are without the shift of the longitudinal modes.", "The sums over the modes are given whether or not the crystal survives to each temperature, and leave out anharmonicity, thermal expansion and the spins' part.", "An instability between the calculated wavevectors could be missed, as could a weak one to a uniform strain.", "The Debye temperature is that of a Debye spectrum with the same mean frequency, and can lie far from the usual one, which rests on the sound waves.", "A negative frequency is an imaginary one.", "Wavevectors q are in the reciprocal axes of the conventional cell.", "The remaining notes are on the crystal's structure and ground state.", "r²SCAN puts Eu's filled 4f levels too high, which narrows the gap of a compound of divalent Eu or closes it, and its volume can be 5% too small. It also binds trivalent Eu too weakly, by about 0.6 eV for each Eu atom beyond its usual error, in our test against measurement.", "Beside the open 4f shell of trivalent Ce, Eu or Yb, the gap in r²SCAN usually opens at the 4f levels, and was 4 to 8 times too narrow in our tests on five oxides.", "r²SCAN can choose the wrong magnetic order, or give one to a crystal that really has none."], "caution": "Some of these results are doubtful; see the notes after them.", "structure": {"cell": {"a": 6.36, "c": 3.643}, "sites": [["Eu", "2c", "1/3", "2/3", 0.25], ["O", "6h", 0.3935, 0.0833, 0.25], ["H", "6h", 0.2762, 0.137, 0.25]], "relaxed_in": "r²SCAN", "starting_structure": "a calculated one from the Alexandria database"}, "values": {"has_imaginary_modes": false, "highest_frequency_cm-1": 3802, "optical_frequencies_at_gamma_cm-1": [60, 107, 133, 136, 190, 195, 226, 254, 258, 264, 272, 272, 275, 277, 300, 313, 331, 333, 363, 367, 380, 432, 440, 447, 592, 609, 656, 674, 688, 688, 707, 717, 742, 3781, 3784, 3788, 3790, 3794, 3796], "highest_longitudinal_frequency_at_gamma_cm-1": 3802, "frequencies_at_zone_boundary_cm-1": {"M": [45, 45, 86, 98, 102, 110, 132, 188, 209, 209, 228, 258, 267, 281, 290, 294, 299, 320, 334, 341, 348, 364, 377, 385, 406, 415, 426, 608, 631, 656, 664, 686, 704, 729, 736, 740, 3781, 3783, 3789, 3792, 3795, 3797], "L": [90, 90, 99, 99, 169, 169, 187, 187, 196, 196, 233, 233, 240, 240, 288, 288, 311, 311, 326, 326, 339, 339, 386, 386, 492, 492, 510, 510, 575, 575, 712, 712, 732, 732, 792, 792, 3781, 3781, 3787, 3787, 3794, 3794], "A": [95, 95, 102, 102, 174, 174, 197, 197, 209, 209, 240, 240, 261, 261, 272, 272, 295, 295, 331, 331, 339, 339, 374, 374, 511, 511, 523, 523, 568, 568, 725, 725, 742, 742, 755, 755, 3781, 3781, 3787, 3787, 3794, 3794]}, "dispersion_cm-1": {"(ζ, 0, 0)": {"ζ = 0": [0, 0, 0, 60, 107, 133, 136, 190, 195, 226, 254, 261, 264, 272, 272, 277, 300, 313, 323, 331, 363, 367, 380, 392, 432, 440, 447, 592, 609, 659, 674, 688, 707, 717, 742, 744, 3781, 3785, 3788, 3790, 3794, 3802], "ζ = 1/4*": [29, 31, 58, 60, 100, 123, 135, 191, 197, 220, 251, 264, 266, 270, 282, 289, 303, 311, 325, 336, 355, 363, 382, 399, 413, 432, 433, 604, 617, 649, 660, 697, 713, 724, 735, 740, 3781, 3785, 3788, 3790, 3795, 3800], "ζ = 1/2": [47, 53, 57, 88, 98, 110, 130, 188, 213, 216, 227, 260, 268, 280, 286, 294, 304, 329, 337, 344, 349, 355, 377, 386, 410, 417, 422, 614, 628, 647, 651, 694, 718, 724, 728, 743, 3781, 3785, 3788, 3789, 3796, 3797]}, "(ζ, ζ, 0)": {"ζ = 0": [0, 0, 0, 60, 107, 133, 136, 190, 195, 226, 254, 264, 270, 272, 272, 277, 300, 313, 324, 332, 363, 367, 380, 385, 432, 440, 447, 592, 609, 656, 675, 688, 707, 717, 742, 745, 3781, 3787, 3788, 3790, 3794, 3801], "ζ = 1/3*": [68, 71, 80, 89, 89, 93, 137, 188, 209, 230, 234, 243, 268, 274, 281, 296, 315, 318, 344, 349, 349, 352, 390, 398, 402, 403, 408, 616, 630, 646, 659, 703, 712, 719, 727, 744, 3781, 3784, 3789, 3790, 3796, 3796], "ζ = 1/2": [45, 45, 86, 98, 102, 110, 132, 188, 209, 209, 228, 258, 267, 281, 290, 294, 299, 320, 334, 341, 348, 364, 377, 385, 406, 415, 426, 608, 631, 656, 664, 686, 704, 729, 736, 740, 3781, 3783, 3789, 3792, 3795, 3797]}, "(0, 0, ζ)": {"ζ = 0": [0, 0, 0, 107, 133, 136, 190, 195, 226, 253, 258, 264, 270, 272, 274, 275, 300, 313, 331, 333, 363, 367, 380, 432, 440, 447, 567, 592, 609, 656, 674, 688, 688, 707, 717, 742, 3781, 3784, 3788, 3790, 3794, 3796], "ζ = 1/4*": [-8, 24, 119, 125, 130, 144, 194, 210, 215, 222, 232, 255, 258, 268, 279, 288, 306, 319, 330, 338, 347, 354, 356, 415, 466, 478, 554, 562, 569, 619, 688, 708, 717, 730, 738, 759, 3780, 3783, 3787, 3789, 3794, 3795], "ζ = 1/2": [95, 95, 102, 102, 174, 174, 197, 197, 209, 209, 240, 240, 261, 261, 272, 272, 295, 295, 331, 331, 339, 339, 374, 374, 511, 511, 523, 523, 568, 568, 725, 725, 742, 742, 755, 755, 3781, 3781, 3787, 3787, 3794, 3794]}}, "density_of_states": {"bin_width_cm-1": 200, "percent_of_modes": [20, 37, 12, 17, 0, 0, 0, 0, 0, 0, 0, 0, 0, 0, 0, 0, 0, 0, 14, 0]}, "mean_frequency_cm-1": 856, "mean_frequency_by_element_cm-1": {"Eu": 129, "O": 370, "H": 1585}, "debye_temperature_of_the_mean_frequency_K": 1643, "widest_gap_cm-1": 2985, "branch_groups": [{"branches": 36, "range_cm-1": [0, 795], "kinetic_energy_percent": {"O": 49, "H": 34, "Eu": 17}}, {"branches": 6, "range_cm-1": [3780, 3802], "kinetic_energy_percent": {"H": 94}}], "zero_point_energy_meV_per_atom": 159.3, "vibrational_free_energy_meV_per_atom": {"50 K": 159, "100 K": 158, "200 K": 150, "298 K": 136, "600 K": 62, "1000 K": -82}, "vibrational_entropy_J_per_K_mol_atoms": {"50 K": 1.3, "100 K": 4.2, "200 K": 10.8, "298 K": 16.6, "600 K": 29.3, "1000 K": 39.8}, "isochoric_heat_capacity_J_per_K_mol_atoms": {"50 K": 2.3, "100 K": 6.5, "200 K": 12.8, "298 K": 16.1, "600 K": 19.7, "1000 K": 21.2}, "isochoric_specific_heat_at_298_K_J_per_g_K": 0.556, "mean_on_site_force_constant_N_per_m": {"Eu": 214, "O": 358, "H": 282}, "rms_displacement_along_one_axis_at_298_K_Å": null, "rms_displacement_along_one_axis_at_0_K_Å": null, "rms_displacement_by_axis_at_298_K_Å": null}, "measured": ["Measured: standard entropy 119.88 J/(mol K) (hexagonal, 298 K).", "Measured: standard entropy 119.9 J/(mol K), or 17.13 J/(K·mol of atoms) (298 K).", "Measured: standard entropy 119.88 J/(mol K), or 17.126 J/(K·mol of atoms) (hexagonal, 298 K)."], "ground_state": {"method": "r²SCAN", "program": "dft", "energy_above_hull_meV_per_atom": 0, "magnetic_order": "ferromagnetic", "kind_of_order_is_decided_in_this_method": false}, "notes_on_the_results": {"notes": ["Force constants that were fitted to randomly displaced supercells do give a clearly imaginary mode, which these waves may have missed.", "No mode is imaginary at the wavevectors that were calculated. Between them the interpolation dips to 29i cm⁻¹ in a few modes, which is probably its own error. Calculated directly at q = (0, 0, 1/5), where it gave 27i, the lowest mode is 29 cm⁻¹. At its other dips, calculated directly, the lowest mode is 33 cm⁻¹ at q = (3/8, 0, 1/8).", "The zone's boundary is listed only where a wave doubles the cell. The softest mode there has 76% of its kinetic energy on Eu and 19% on O, and moves the atoms mostly along c. H moves furthest.", "The displacements are unsettled and may be far off, and the sums at 50 to 200 K are less sure than the rest, since they rest on the longest waves, which the interpolation makes too soft.", "The forces are those of its calculated ferromagnetic order at 0 K.", "The dispersion's lines are in the reciprocal axes of the conventional cell, and run from Γ up to the wave that doubles the primitive cell. A point with * is interpolated, which is least sure for the lowest branches, and can make a real mode imaginary. At ζ = 0 the longitudinal modes have their shift for that direction. On a superlattice under 10 Å across, a low mode with * can be off by half or more, as one was in our test of HfVGe. The moments make some equivalent directions unlike. Each line is only one of those, and its indices don't say which. Here the interpolation may well make the lowest modes too soft.", "The remaining notes are on the crystal's structure and ground state.", "Learned potentials relaxed some other structures of this formula and put them higher, and DFT didn't calculate them, so one may still be lower.", "Its Eu has a moment of about 6 μB, which marks it as trivalent, or nearly so. The real trivalent ion has no moment in its ground state, since its orbital moment, which is left out here, cancels its spin. r²SCAN also puts its one empty majority-spin 4f level at or just above the Fermi level, which closes any real gap or makes it far too narrow.", "The magnetic order is undecided, since the lowest states are too close to rank with confidence.", "A distortion to a lower symmetry strains the crystal by up to 0.5% and shifts atoms by up to 0.04 Å, which is averaged out in the structure that is given."]}, "run_times": {"this_property": ["r²SCAN single point, 149 runs (spin-polarised): from 17 s (14 atoms, 384 k-points) to 15 min (112 atoms, 60 k-points) on 16 vCPUs, summing to 6.6 h.", "PBEsol+U single point, 4 runs (14 atoms, spin-polarised): from 9 s (45 k-points, light settings) to 30 s (80 k-points) on 4 vCPUs (Intel Xeon), summing to 70 s.", "PBEsol+U search for the lowest filling of the orbitals, 2 runs (14 atoms, 24 k-points, spin-polarised, light settings): 5 to 75 s each on 4 vCPUs (Intel Xeon).", "PBEsol+U relaxation, 2 runs (14 atoms, spin-polarised): 10 s (80 k-points, 8 steps) and 32 s (288 k-points, 2 steps) on 16 vCPUs (Intel Xeon).", "PBEsol+U single point with band energies, 2 runs (14 atoms, 288 k-points, spin-polarised): 14 s (bands at 162 k-points) and 16 s (bands at 10 k-points) on 16 vCPUs (Intel Xeon).", "PBEsol+U DFPT permittivity and Born charges with their ground state (14 atoms, 120 k-points, 480-point k-mesh for the field's response in a reduced basis, 800-point k-mesh for the sum of the electric susceptibility, spin-polarised): 3.5 min on 16 vCPUs (Intel Xeon).", "phonopy, phonon spectrum and thermal properties from given force constants (14 atoms): 5 s on 4 vCPUs (AMD EPYC).", "phonopy, phonon density of states from given force constants (14 atoms): 3 s on 4 vCPUs (AMD EPYC).", "phonopy, phonon dispersion from given force constants (14 atoms): 1 s on 4 vCPUs (AMD EPYC).", "Together these used 107 vCPU-hours."]}}